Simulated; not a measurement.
{"formula": "AlSb0.491P0.509", "space_group": "F-43m", "property": "random alloy", "of": {"alloy": "AlSb1-xPx", "x": 0.509}, "method": {"name": "r²SCAN+rVV10 on a special quasirandom cell of 110 atoms, at 0 K and without the entropy of mixing; the gap is HSE06's without spin–orbit coupling, self-consistent on one k-point, plus what a dense mesh adds in the end members, and with degenerate band edges averaged", "program": "The DFT code, and icet 4.0 for the arrangement", "known_error": "In our tests on 14 alloys of tetrahedral semiconductors, the gap (with spin–orbit coupling, where that was calculated) was on average 0.2 eV narrower than the measured one (mostly at low temperature); and outside the nitrides the bowing was on average 0.1 eV off, and usually too small."}, "notes": ["The distances are means over each shared site's 4 nearest atoms.", "Our list of phases has no other structure of this formula, so none was compared.", "Coordinates of k are in the reciprocal axes of the conventional cell."], "structure": {"cell": {"a": 5.796}, "sites": [["Al", "4a", 0, 0, 0], [{"Sb": 0.491, "P": 0.509}, "4c", 0.25, 0.25, 0.25]], "relaxed_in": "r²SCAN+rVV10", "starting_structure": "one between the relaxed AlSb and AlP, both begun in the structure of AlSb, which is a measured one from the Crystallography Open Database"}, "values": {"band_gap_eV": 1.67, "band_gap_with_spin_orbit_eV": 1.55, "gap_type": "indirect", "valence_top_at": "Γ", "conduction_bottom_at": "near k = (0.89, 0, 0)", "bowing_at_this_x_eV": 1.58, "bowing_with_spin_orbit_eV": 1.63, "end_members_gaps_in_this_structure_eV": {"AlSb": 1.76, "AlP": 2.36}, "mixing_energy_meV_per_atom": 55.2, "interaction_parameter_eV_per_shared_site": 0.442, "formation_energy_eV_per_atom": -0.432, "density_g_per_cm3": 3.5, "volume_Å3_per_atom": 24.34, "volume_above_vegards_law_percent": -0.6, "mean_nearest_neighbour_distances_Å": {"Al–Sb": 2.63, "Al–P": 2.41}}, "ground_state": {"method": "r²SCAN+rVV10", "program": "dft", "energy_above_hull_meV_per_atom": 55}, "notes_on_the_results": {"notes": ["The gap with spin–orbit coupling is HSE06's, less the 0.12 eV that the coupling takes from r²SCAN+rVV10's gap in this cell.", "The structure is the supercell's average, in AlSb's symmetry, and the atoms lie up to 0.37 Å from its sites. A learned potential took the relaxation's first steps, and DFT finished it.", "The formation energy is relative to fcc Al, rhombohedral Sb and black P (measured enthalpies start from red P or else from white P, which lies higher)."]}, "run_times": {"this_property": ["r²SCAN+rVV10 single point, 7 runs (2 atoms): from 1 s (1,024 k-points) to 6 s (6×6×6 k-mesh, spin-polarised) on 4 vCPUs, summing to 26 s.", "r²SCAN+rVV10 relaxation, 2 runs (2 atoms, 6×6×6 k-mesh, 4 steps): 6 to 7 s each on 4 vCPUs.", "r²SCAN+rVV10 relaxation (110 atoms, 2×2×2 k-mesh, 4 steps): 5.8 min on 16 vCPUs (AMD EPYC).", "r²SCAN+rVV10 single point with band energies, 8 runs (2 atoms): from 1 s (6×6×6 k-mesh, bands at 68 k-points) to 3 s (55 k-points, bands at 5 k-points) on 4 vCPUs, summing to 14 s.", "r²SCAN+rVV10 single point with band energies (110 atoms, 1 k-point, bands at 8 k-points): 5.0 min on 16 vCPUs (Intel Xeon).", "r²SCAN+rVV10+SOC single point with band energies, 4 runs (2 atoms): from 4 s (55 k-points, bands at 5 k-points) to 14 s (5×5×5 k-mesh, bands at 9 k-points) on 4 vCPUs, summing to 36 s.", "r²SCAN+rVV10+SOC single point with band energies (110 atoms, 1 k-point, bands at 2 k-points): 7.8 min on 32 vCPUs (AMD EPYC).", "The learned potential PET-MAD, first guess at the structure, which DFT may not use (2 atoms): 13 s on 4 vCPUs (Intel Xeon).", "The learned potential PET-MAD, relaxations of the shaken end members, with the choice of their supercell (110 atoms): 39 s on 4 vCPUs (Intel Xeon).", "HSE06 single point with band energies, 4 runs (2 atoms, bands at 5 k-points): from 8 s (6×6×6 k-mesh) to 26 s (55 k-points) on 16 vCPUs, summing to 68 s.", "icet and the learned potential PET-MAD, search for a special quasirandom structure, and its relaxation to start DFT from (110 atoms): 44 s on 4 vCPUs (Intel Xeon).", "HSE06 single point with unfolded bands (110 atoms, 1 k-point, bands at 3 k-points): 56 min on 16 vCPUs (Intel Xeon).", "Together these used 22 vCPU-hours.", "Of these, the runs added for a random alloy's supercell used 22 vCPU-hours.", "Its runs, timed or not, include those on its pure end members."]}}